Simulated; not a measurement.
{"formula": "SrZn2F6", "space_group": "P-31m", "property": "surface energy and band edges", "of": {"face": "(1 0 -1 1)", "termination": "F, with F at 0.22 Å and Zn at 0.63 Å beneath it as cut"}, "method": {"name": "r²SCAN on a slab, with HSE06 for the band edges that are marked so", "program": "dft", "known_error": "In our tests on ten faces, ionisation energies were on average 0.4 eV off in HSE06 and 0.8 in r²SCAN, and up to 1.1 and 1.7 too low (MgO), and seven faces' affinities 0.3 and 0.4 eV off on average, and up to 0.9 and 1.2; the surface energy is untested."}, "notes": ["The band edges are the crystal's own, and leave out the face's states in the gap.", "The cut breaks 5.4 Sr–F (2.44 Å) and 5.4 Zn–F (2.03 Å) bonds per nm², for the two new faces together.", "The slab is bare and stoichiometric. A learned potential (PET-OMat) chose its cut and starting positions, from which r²SCAN relaxed it, with its middle held. A reconstruction may have been missed.", "The remaining notes are on the crystal's structure and ground state.", "The gap of a halide in r²SCAN is typically 25 to 35% too narrow, by our tests."], "values": {"surface_energy_J_per_m2": 0.52, "ionisation_energy_eV": 8.14, "electron_affinity_eV": 2.77, "ionisation_energy_hse06_eV": 9.49, "electron_affinity_hse06_eV": 2.36, "gap_at_face_eV": 5.06, "filled_surface_states_above_valence_top_eV": 0.31, "tensile_surface_stress_averaged_over_directions_N_per_m": 0.7, "outer_atoms_move_out_from_slab_middle_A": {"F": -0.06}}, "structure": {"cell": {"a": 5.308, "c": 5.215}, "sites": [["Sr", "1a", 0, 0, 0], ["Zn", "2d", "1/3", "2/3", 0.5], ["F", "6k", 0.3648, 0, 0.2853]], "relaxed_in": "r²SCAN", "starting_structure": "a calculated one from the Alexandria database", "slab": {"atoms": 45, "thickness_A": 17.2, "surface_cell": {"a": 5.31, "b": 7.44, "gamma": 69.1}}}, "ground_state": {"method": "r²SCAN", "program": "dft", "energy_above_hull_meV_per_atom": 13, "magnetic_order": "none"}, "run_times": {"this_property": ["The learned potential PET-OMat, first guess at the structure, which DFT may not use (9 atoms): 9 s on 4 vCPUs (AMD EPYC).", "The learned potential PET-OMat, screening and relaxations of candidate slabs, 3 runs (at most 128 atoms): from 48 s (1 face) to 6.9 min (12 faces) on 16 vCPUs (Intel Xeon), summing to 8.7 min.", "r²SCAN relaxation in a fixed cell, 8 runs (cell with vacuum): from 13 s (27 atoms, 12 k-points, 5 steps) to 67 s (90 atoms, 8 k-points, 5 steps) on 16 vCPUs (AMD EPYC), summing to 4.6 min.", "r²SCAN single point, 8 runs (cell with vacuum): from 11 s (27 atoms, 12 k-points) to 43 s (90 atoms, 8 k-points) on 16 vCPUs (AMD EPYC), summing to 2.5 min.", "r²SCAN single point, 8 runs: from 8 s (9 atoms, 96 k-points) to 28 s (27 atoms, 16 k-points, cell with vacuum) on 4 vCPUs (AMD EPYC), summing to 1.8 min.", "r²SCAN single point with band energies, 4 runs (cell with vacuum): from 36 s (54 atoms, 12 k-points, bands at 18 k-points) to 87 s (45 atoms, 16 k-points, bands at 38 k-points) on 16 vCPUs, summing to 3.9 min.", "r²SCAN single point with band energies (9 atoms, 4×4×4 k-mesh, bands at 1 k-point): 5 s on 4 vCPUs (AMD EPYC).", "HSE06 single point with band energies (9 atoms, 4×4×4 k-mesh, bands at 1 k-point): 9 s on 16 vCPUs (AMD EPYC).", "HSE06 single point, 4 runs (cell with vacuum): from 18 s (27 atoms, 9 k-points) to 74 s (54 atoms, 6 k-points) on 16 vCPUs (AMD EPYC), summing to 2.9 min.", "Together these used 6.2 vCPU-hours.", "These runs were for 4 cuts of its faces together."]}}